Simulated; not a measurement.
{"formula": "FeNi3", "space_group": "I4/mmm", "property": "orbital make-up of the electronic states", "method": {"name": "r²SCAN, with Löwdin's projections of the states", "program": "our DFT code", "known_error": "In our tests on 61 crystals, our DFT code and VASP agreed within 0.05 eV on a centre and 1 point on a share nine times in ten, but another choice of orbitals often changes a share by 10 to 60% of itself, and typically moves a centre by 0.1 eV, or by 0.3 for an early metal's d and 0.7 for a metal's p."}, "notes": ["Our DFT code projects the states on free atoms' orbitals, made orthogonal by Löwdin's method, and our own script averages over energy, so counts and shares are approximate.", "A shell's centre is the mean energy of the middle 80% of its filled states, over all its element's atoms, and its marks are the means around their 10% and 90% points. Its count includes its share of the bonds, so a formally empty shell has one too.", "Energies are from the Fermi level, and states are counted down to −12 eV. A shell may have gaps between its marks, so its centre is a mean and needn't be a level. Weight in a distant band can pull a mark far out, and the centre too.", "Densities of states are of both spins, and are converged to about 5%, except beside narrow peaks and in dips. Those at the Fermi level are averaged over about 0.1 eV, so beside a steep edge they take in its tail.", "The rest of the states lies in shells that aren't named, such as most elements' outer s, or in no orbital, as between the atoms. Most metals' empty p shells aren't projected on, so their neighbours' counts and shares take in part of that weight.", "The remaining notes are on the crystal's structure and ground state.", "r²SCAN puts the magnetic metals Cr, Fe and Co too low in energy beside many of their compounds, so one that has been made can seem unstable, most of all where that element is among its competing phases.", "r²SCAN can give a metal moments that are too large, or that the real one lacks, and can choose the wrong order."], "structure": {"cell": {"a": 3.514, "c": 7.02}, "sites": [["Fe", "2a", 0, 0, 0], ["Ni", "2b", 0, 0, 0.5], ["Ni", "4d", 0, 0.5, 0.25]], "relaxed_in": "r²SCAN", "starting_structure": "a calculated one from the Materials Project"}, "values": {"filled_shells": {"Fe 3d": {"electrons_per_atom": 6.6, "centre_eV": -3.53, "lower_mark_eV": -5.3, "upper_mark_eV": -1.2}, "Ni 3d": {"electrons_per_atom": 8.8, "centre_eV": -2.36, "lower_mark_eV": -4.3, "upper_mark_eV": -0.9}}, "states_at_the_fermi_level_per_eV_per_atom": 0.98, "mean_states_per_eV_per_atom_in_ranges_from_the_fermi_level": {"−1.5 to 0 eV": 1.46, "−0.3 to 0 eV": 0.76, "0 to 0.3 eV": 0.81, "0 to 1.5 eV": 0.88}, "shares_at_the_fermi_level_percent": {"Ni 3d": 82, "Fe 3d": 9, "the rest": 10}, "states_at_the_fermi_level_per_eV_per_atom_of_its_element": {"Fe 3d": 0.33, "Ni 3d": 1.07}}, "ground_state": {"method": "r²SCAN", "program": "our DFT code", "energy_above_hull_meV_per_atom": 32, "magnetic_order": "ferromagnetic"}, "notes_on_the_results": {"notes": ["Within 1.5 eV of the Fermi level the density of states, per eV and atom and averaged over about 0.1 eV, is highest (3.18) at −1.30 eV. Within 1.5 eV of the Fermi level it is lowest (0.55) at −0.35 eV.", "The remaining notes are on the crystal's structure and ground state.", "The crystal lies 32 meV per atom above another structure of this formula, a measured one (COD 9013941) in space group Pm-3m."]}, "run_times": {"this_property": ["Our DFT code, r²SCAN single point with density of states (4 atoms, 11×11×11 k-mesh, 21×21×21 k-mesh for the density of states, spin-polarised): 20 s on 16 vCPUs (AMD EPYC)."]}}